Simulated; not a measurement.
{"formula": "BaAgRhCl6", "space_group": "P312", "property": "spin–orbit splittings at the band edges", "method": {"name": "r²SCAN with spin–orbit coupling", "program": "dft", "known_error": "In our tests on 11 semiconductors with no atom heavier than tellurium, r²SCAN's split-off energies were typically 5% under the measured ones (in Carrier and Wei, arXiv:cond-mat/0403409), while its gaps are usually too narrow, and its spin splittings have had only one test against measurement (Sakano et al., arXiv:1205.3005)."}, "notes": ["The bands, and so the gap, were made self-consistent with spin–orbit coupling, with no atom moved.", "Coordinates of k are in the reciprocal axes of the conventional cell.", "The remaining notes are on the crystal's structure and ground state.", "r²SCAN+rVV10 puts Cu's and Ag's filled d levels too high, so such a compound's gap is typically 1 to 2 eV too narrow, and can close."], "values": {"r²SCAN_gap_without_the_coupling_eV": 1.63, "r²SCAN_gap_with_the_coupling_eV": 1.6, "valence_top_at": "near k = (0.67, −0.33, 0.08)", "conduction_bottom_at": "near k = (0.33, 0.33, 0.17)", "valence_spin_splitting_meV": 12, "conduction_spin_splitting_meV": 11}, "structure": {"cell": {"a": 6.715, "c": 6.28}, "sites": [["Ag", "1a", 0, 0, 0], ["Ba", "1d", "1/3", "2/3", 0.5], ["Rh", "1e", "2/3", "1/3", 0], ["Cl", "6l", 0.3745, 0.0559, 0.7833]], "relaxed_in": "r²SCAN+rVV10", "starting_structure": "a calculated one from the Alexandria database"}, "ground_state": {"method": "r²SCAN+rVV10", "program": "dft", "energy_above_hull_meV_per_atom": 92, "magnetic_order": "none"}, "notes_on_the_results": {"notes": ["Without the coupling, neither edge is a threefold level that lies clear of the other bands, so no split-off energy is given.", "Spins at the valence edge: the band's two branches lie 12 meV apart, with their spins along [0 0 1]. The edge is a valley away from the k-points at which time reversal makes them meet, so it has no linear coefficient.", "Spins at the conduction edge: the band's two branches lie 11 meV apart, with their spins along [0 0 1]. The edge is a valley away from the k-points at which time reversal makes them meet, so it has no linear coefficient."]}, "run_times": {"this_property": ["r²SCAN single point, 2 runs (9 atoms): 9 s (4×4×4 k-mesh) and 15 s (192 k-points) on 4 vCPUs (Intel Xeon).", "r²SCAN single point with band energies, 2 runs (9 atoms, 4×4×4 k-mesh): 13 s (bands at 18 k-points) and 20 s (bands at 50 k-points) on 4 vCPUs (Intel Xeon).", "r²SCAN+SOC single point with band energies (9 atoms, 4×4×4 k-mesh, with a search for the band edges over many further k-points): 29 s on 16 vCPUs (Intel Xeon).", "Together these used 12 vCPU-minutes."]}}